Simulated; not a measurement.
{"formula": "ScCo4Ga3", "space_group": "P4/mmm", "property": "electric field gradients and quadrupole couplings", "method": {"name": "r²SCAN", "program": "dft", "known_error": "In our tests on 74 crystals, none a known magnet or with a U, 83 quadrupole couplings lay typically 10% from the measured ones, but small ones can be far off, and in four salts with nearly degenerate d orbitals Fe's Mössbauer splittings were mostly 1.6 to 3 times too large."}, "notes": ["The gradients are for atoms at rest. Vzz is the tensor's principal value of largest size. A coupling is the size of eQVzz/h, for the isotope's tabulated quadrupole moment Q (Stone, IAEA, INDC(NDS)-0833, 2021). A site's number counts its element's sites in the structure's order.", "The gradients are those of the magnetic state, whose order, uneven filling of the orbitals or slight distortion can give a site a gradient or an asymmetry that the structure's symmetry forbids. Where it makes a site's atoms differ, the largest is given. An NQR line leaves out the hyperfine field of that order, which would split it.", "The remaining notes are on the crystal's structure and ground state.", "r²SCAN puts the magnetic metals Cr, Fe and Co too low in energy beside many of their compounds, so one that has been made can seem unstable, most of all where that element is among its competing phases.", "r²SCAN can give a metal moments that are too large, or that the real one lacks, and can choose the wrong order."], "caution": "Some of these results are doubtful; see the notes after them.", "values": {"sites": {"Sc": {"Vzz_1e21_V_per_m2": -0.13, "asymmetry": 0.0, "isotope": "45Sc", "quadrupole_coupling_size_MHz": 0.703, "highest_NQR_line_MHz": 0.151}, "Co": {"Vzz_1e21_V_per_m2": 0.73, "asymmetry": 0.95, "isotope": "59Co", "quadrupole_coupling_size_MHz": 7.4, "highest_NQR_line_MHz": 1.43}, "Ga1": {"Vzz_1e21_V_per_m2": -4.0, "asymmetry": 0.0, "Vzz_axis": "along c", "isotope": "69Ga", "quadrupole_coupling_size_MHz": 16.5, "highest_NQR_line_MHz": 8.27}, "Ga2": {"Vzz_1e21_V_per_m2": 5.82, "asymmetry": 0.0, "Vzz_axis": "along c (towards a neighbouring Ga)", "isotope": "69Ga", "quadrupole_coupling_size_MHz": 24.1, "highest_NQR_line_MHz": 12.0}, "Ga3": {"Vzz_1e21_V_per_m2": 1.91, "asymmetry": 0.0, "Vzz_axis": "along c", "isotope": "69Ga", "quadrupole_coupling_size_MHz": 7.89, "highest_NQR_line_MHz": 3.94}}}, "structure": {"cell": {"a": 4.157, "c": 5.773}, "sites": [["Sc", "1a", 0, 0, 0], ["Co", "4i", 0, 0.5, 0.2669], ["Ga", "1b", 0, 0, 0.5], ["Ga", "1c", 0.5, 0.5, 0], ["Ga", "1d", 0.5, 0.5, 0.5]], "relaxed_in": "r²SCAN", "starting_structure": "a calculated one from the Alexandria database"}, "ground_state": {"method": "r²SCAN", "program": "dft", "energy_above_hull_meV_per_atom": 35, "magnetic_order": "antiferromagnetic"}, "notes_on_the_results": {"notes": ["By Löwdin's projections, Ga1's p orbital along the axis of Vzz holds 0.97 electrons, and the two across it 0.82 each on average; Ga2's p orbital along the axis of Vzz holds 0.75 electrons, and the two across it 0.95 each on average; Ga3's p orbital along the axis of Vzz holds 0.79 electrons, and the two across it 0.84 each on average. These counts move charge from anions to cations, so they compare only between sites with like neighbours, and to about 0.03 electron. In our tests such counts followed large changes of a gradient, but not always those of about 10%.", "At Sc and Co, a coarser mesh of k-points may change the gradient by up to a quarter, or by 0.04 × 10²¹ V/m² where it is small.", "Where the asymmetry is near 1, Vzz's sign and axis say little."]}, "run_times": {"this_property": ["r²SCAN single point with electric field gradients, 2 runs (8 atoms, spin-polarised): 56 s (1,792 k-points) and 2.1 min (3,920 k-points) on 16 vCPUs (AMD EPYC).", "r²SCAN single point (8 atoms, 864 k-points, spin-polarised): 2.2 min on 4 vCPUs (AMD EPYC).", "Together these used 57 vCPU-minutes."]}}